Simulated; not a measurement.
{"formula": "Ni(NO3)2", "space_group": "R-3", "property": "refractive index and optical absorption", "method": {"name": "r²SCAN+U by independent particles, moved to HSE06's gap, without excitons, local fields, phonons or spin–orbit coupling", "program": "dft", "known_error": "We have no test on magnets, and in our tests on 54 other crystals with direct gaps over 1.2 eV, it missed the refractive index measured below the gap by 3% on average."}, "notes": ["In a magnet one shift for all transitions is crude, and those within an ion's own shell, which colour many such crystals, are missing.", "The nitrate ion also absorbs light near 4.1 eV, by an excitation within the ion, which a band gap leaves out (in water at 303 nm: Holliman et al., 2017, Sci. Rep. 7, 11105).", "The onsets share the error of HSE06's gap. In our tests on 44 magnetic insulators of 3d metals, HSE06 missed the measured gap, mostly an edge of absorption, by 0.7 eV on average, and was usually too wide.", "The remaining notes are on the crystal's structure and ground state.", "In our tests on oxides of divalent Mn or Ni, the gap in r²SCAN with a U was mostly too narrow, by up to 1.8 eV.", "r²SCAN+U can choose the wrong magnetic order, or give one to a crystal that really has none."], "caution": "The crystal's structure or ground state is in some doubt; see the notes after the results.", "structure": {"cell": {"a": 10.371, "c": 12.689}, "sites": [["Ni", "3a", 0, 0, 0], ["Ni", "9e", 0.5, 0, 0], ["N", "6c", 0, 0, 0.3334], ["N", "18f", 0.0449, 0.2758, 0.1162], ["O", "18f", 0.0109, 0.6368, 0.6207], ["O", "18f", 0.0063, 0.883, 0.6666], ["O", "18f", 0.0331, 0.6037, 0.1425], ["O", "18f", 0.068, 0.1686, 0.1125]], "relaxed_in": "r²SCAN+U (U = 2.4 eV on Ni)", "starting_structure": "a calculated one from the Open Quantum Materials Database"}, "values": {"refractive_index_at_long_wavelengths": 1.75, "electronic_permittivity": 3.07, "refractive_index_at_589_nm": 1.78, "refractive_index_at_589_nm_by_polarisation": {"across c": 1.8, "along c": 1.74}, "birefringence_at_long_wavelengths": 0.057, "birefringence_at_589_nm": 0.06, "abbe_number": 33, "onset_of_direct_absorption_at_1_per_μm_eV": 5.27, "onset_above_band_gap_eV": 0.34, "onset_of_direct_absorption_at_10_per_μm_eV": 5.75, "direct_absorption_at_589_nm_per_μm": 0, "efficiency_of_an_ideal_solar_cell_0.5_μm_thick_by_direct_absorption_percent": 0.0}, "ground_state": {"method": "r²SCAN+U", "program": "dft", "energy_above_hull_meV_per_atom": 0, "magnetic_order": "ferromagnetic", "kind_of_order_is_decided_in_this_method": false}, "notes_on_the_results": {"notes": ["Every transition is moved up by 1.43 eV, which makes the least direct gap 5.22 eV, as in HSE06. The band gap in HSE06 is 4.94 eV, and without a phonon or the flip of a spin nothing is absorbed between the two.", "The transition across r²SCAN+U's least direct gap, at Γ, is weak: its Kane energy 2|p|²/m is 0.01 eV, as a mean over polarisations (0.02 across c and 0.00 along c). That is summed over the 3 transitions within about 0.03 eV of the lowest. The first transition at that point whose mean Kane energy is 1 eV or more lies 0.88 eV higher.", "The polarisations' onsets lie close together: their spread, from where one reaches 1 per μm to where all do, is 0.05 eV.", "Up to 12 eV, the mean ε₂, smoothed, has a peak of 7.4 at 6.8 eV.", "The remaining notes are on the crystal's structure and ground state.", "The magnetic order is undecided, since the lowest states are too close to rank with confidence.", "The gap depends on the order: in r²SCAN+U and on the same k-points, another state, with opposed spins and no net moment, has a gap that is 0.15 eV wider."]}, "run_times": {"this_property": ["HSE06 single point with band energies (36 atoms, 3×3×3 k-mesh, bands at 3 k-points, spin-polarised): 85 s on 16 vCPUs (AMD EPYC).", "r²SCAN+U single point with independent-particle optics, 2 runs (36 atoms, 128 k-points, spin-polarised): 82 s (1 k-point for the optics, 77 empty bands) and 17 min (113 empty bands) on 16 vCPUs (AMD EPYC).", "Together these used 5.3 vCPU-hours."]}}